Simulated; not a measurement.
{"formula": "CaIn(PO4)2", "space_group": "C2/m", "property": "band gap", "method": {"name": "HSE06, without phonons or spin–orbit coupling", "program": "dft", "known_error": "In our tests HSE06 and r²SCAN disagreed on which magnets are half-metals, as on Co₂MnSi and Co₂FeSi, and we have no test of one spin's gap against measurement."}, "notes": ["HSE06 exaggerates a metal's splitting of the spins, and can make a half-metal of one that really has no such gap, or no moments.", "The calculation keeps the crystal's symmetry, so it could miss a gap that needs orbitals or charges to order, or atoms to pair.", "The remaining notes are on the crystal's structure and ground state.", "r²SCAN can give a metal moments that are too large, or that the real one lacks, and can choose the wrong order."], "caution": "The crystal's structure or ground state is in some doubt; see the notes after the results.", "structure": {"cell": {"a": 8.18, "b": 5.343, "c": 7.163, "beta": 90.76}, "sites": [["Ca", "2a", 0, 0, 0], ["In", "2c", 0, 0, 0.5], ["P", "4i", 0.3633, 0, 0.7337], ["O", "4i", 0.2519, 0, 0.5614], ["O", "4i", 0.2765, 0, 0.9226], ["O", "8j", 0.0297, 0.2618, 0.2706]], "relaxed_in": "r²SCAN", "starting_structure": "a calculated one from the Alexandria database"}, "values": {"band_gap_eV": 0.0, "gap_of_one_spin_eV": 6.07, "sizes_of_the_largest_moments_within_atomic_spheres_μB": {"O": 0.28}}, "ground_state": {"method": "r²SCAN", "program": "dft", "energy_above_hull_meV_per_atom": 102, "band_gap_eV": 0.0, "magnetic_order": "ferromagnetic"}, "notes_on_the_results": {"notes": ["It is a half-metal in HSE06: the majority spin has a gap of 6.07 eV, with the Fermi level about 0.3 eV above the gap's lower edge.", "In r²SCAN it is a half-metal too.", "The remaining notes are on the crystal's structure and ground state.", "The ground state's Fermi level lies about 0.4 eV below a gap of about 4.5 eV, with 1 hole between them for every 12 atoms. The crystal's carriers and moments are those of holes in its anions' p bands. A functional without exact exchange spreads such holes too far, and so can a hybrid on the same symmetric structure. A real crystal would probably trap them, on single anions or in bonds between two, and not be a magnetic metal."]}, "run_times": {"this_property": ["HSE06 single point with band energies (12 atoms, 108 k-points, bands at 7 k-points, spin-polarised): 50 s on 16 vCPUs (Intel Xeon)."]}}